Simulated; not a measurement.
{"formula": "Ti4Mn3Al", "space_group": "P4/mmm", "property": "relaxed structure and formation energy", "method": {"name": "r²SCAN", "program": "dft", "known_error": "On magnetic metals in our tests, it missed measured formation enthalpies by 0.08 eV per atom and volumes by 2% on average. Its competing phases and elements may have used any of our builds. Put on one zero, their energies agreed within 0.13 meV per atom in nine of ten, but about one magnetic run in fifty ended in another state."}, "notes": ["A learned potential took the relaxation's first steps, and DFT finished it. No distortion of lower symmetry was looked for, except any that an order of spins or orbitals brings, so the crystal may be unstable against one.", "The hull is built from a list of measured and predicted phases of these elements, in the same method. Most of those were relaxed by a learned potential and then loosely by DFT, which in a few left the potential's cell as it was.", "In our tests the cohesive energies of 22 transition metals missed by 0.4 eV per atom on average, and a compound carries its elements' errors in proportion.", "The states at the Fermi level are averaged over about 0.1 eV.", "A label such as Ti1 counts that element's sites, in the structure's order.", "The formation energy is relative to ω-Ti (lower in r²SCAN than its usual form), antiferromagnetic δ-Mn (lower in r²SCAN than its usual form) and fcc Al.", "Our list of phases has no other structure of this formula, so none was compared.", "r²SCAN can give a metal moments that are too large, or that the real one lacks, and can choose the wrong order."], "caution": "Some of these results are doubtful; see the notes after them.", "structure": {"cell": {"a": 3.043, "c": 12.296}, "sites": [["Ti", "2g", 0, 0, 0.1308], ["Ti", "2g", 0, 0, 0.359], ["Mn", "1c", 0.5, 0.5, 0], ["Mn", "2h", 0.5, 0.5, 0.25], ["Al", "1d", 0.5, 0.5, 0.5]], "relaxed_in": "r²SCAN", "before_relaxation": {"source": "a guess, made by putting other elements into another crystal's structure, and relaxing or resizing it with learned potentials", "space_group": "P4/mmm", "cell": {"a": 3.051, "c": 12.221}, "sites": [["Ti", "2g", 0, 0, 0.131], ["Ti", "2g", 0, 0, 0.36], ["Mn", "1c", 0.5, 0.5, 0], ["Mn", "2h", 0.5, 0.5, 0.2517], ["Al", "1d", 0.5, 0.5, 0.5]]}}, "values": {"formation_energy_eV_per_atom": -0.222, "energy_above_hull_meV_per_atom": 24, "cohesive_energy_eV_per_atom": 4.22, "band_gap_eV": 0.0, "states_at_fermi_level_per_eV_per_atom": 0.52, "unenhanced_sommerfeld_coefficient_mJ_per_K2_per_mol_of_atoms": 1.21, "density_g_per_cm3": 5.59, "volume_Å3_per_atom": 14.23, "magnetic_order": "ferrimagnetic", "kind_of_order_is_decided_in_this_method": false, "net_moment_μB_per_formula_unit": 1.58, "dimensions_of_bonding": 3, "is_polar": false, "nearest_neighbours_Å": {"Ti–Mn": 2.54, "Ti–Al": 2.76}, "neighbours": {"Ti1": "8 Mn (4 at 2.60 and 4 at 2.69 Å) and 6 Ti (1 at 2.81, 4 at 3.04 and 1 at 3.22 Å)", "Ti2": "4 Mn at 2.54 Å, 4 Al at 2.76 Å and 6 Ti (1 at 2.81, 4 at 3.04 and 1 at 3.47 Å)", "Mn1": "8 Ti at 2.69 Å and 6 Mn (4 at 3.04 and 2 at 3.07 Å)", "Mn2": "8 Ti (4 at 2.54 and 4 at 2.60 Å), 5 Mn (4 at 3.04 and 1 at 3.07 Å) and 1 Al at 3.07 Å", "Al": "8 Ti at 2.76 Å, 4 Al at 3.04 Å and 2 Mn at 3.07 Å"}, "lowest_mixture_of_other_formulas": [{"formula": "TiMn", "space_group": "Pm-3m", "share_of_atoms": 0.5, "formation_energy_eV_per_atom": -0.124, "structure_is_by_analogy": true}, {"formula": "Ti2MnAl", "space_group": "F-43m", "share_of_atoms": 0.5, "formation_energy_eV_per_atom": -0.368, "structure_is_from": "the Materials Project"}], "energy_above_that_mixture_meV_per_atom": 24}, "notes_on_the_results": {"notes": ["The relaxed crystal is itself among the listed phases, one built by analogy with a form of Ti₄Mn₃Ni.", "The magnetic order is undecided, since the lowest states are too close to rank with confidence."]}, "run_times": {"relaxation_and_ground_state": ["The learned potential PET-OMat, first guess at the structure, which DFT may not use (8 atoms): 11 s on 4 vCPUs (Intel Xeon).", "r²SCAN single point, 8 runs (spin-polarised): from 17 s (16 atoms, 196 k-points, light settings) to 70 s (8 atoms, 392 k-points, light settings) on 4 vCPUs (AMD EPYC), summing to 5.1 min.", "r²SCAN single point (16 atoms, 200 k-points, spin-polarised, light settings): 22 s on 16 vCPUs (AMD EPYC).", "r²SCAN relaxation, 3 runs (spin-polarised): from 18 s (8 atoms, 288 k-points, 9 steps) to 23 s (16 atoms, 243 k-points, 4 steps) on 16 vCPUs (AMD EPYC), summing to 62 s.", "r²SCAN relaxation (8 atoms, 324 k-points, 6 steps): 15 s on 4 vCPUs (AMD EPYC).", "r²SCAN single point, 14 runs: from 8 s (8 atoms, 392 k-points, light settings) to 39 s (16 atoms, 196 k-points, spin-polarised, light settings) on 4 vCPUs (AMD EPYC), summing to 4.7 min.", "r²SCAN single point, 8 runs (spin-polarised): from 16 s (16 atoms, 384 k-points) to 40 s (32 atoms, 128 k-points, light settings) on 16 vCPUs (AMD EPYC), summing to 2.8 min.", "r²SCAN single point with band energies (8 atoms, 768 k-points, bands at 196 k-points, spin-polarised): 15 s on 16 vCPUs (AMD EPYC).", "Together these used 1.9 vCPU-hours."]}}